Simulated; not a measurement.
{"formula": "KMo6S8", "space_group": "R-3", "property": "surface energy and work function", "of": {"face": "(0 1 -1 2)", "termination": "half a plane of S, with Mo at 0.67 Å beneath it as cut"}, "method": {"name": "r²SCAN on a slab", "program": "dft", "known_error": "In our r²SCAN tests on four faces of Fe and Ni, work functions were 0.25 to 1.0 eV too low, and Fe's mean surface energy matched measurement; other magnets' are untested."}, "notes": ["The slab was started in the crystal's magnetic order, and no other was tried at the face.", "The surface stress is rough: in our test on one face of a metal, it went from 0.8 to 1.9 N/m with the mesh and the thickness.", "The cut leaves half of one plane on each side, and a face that ends in a whole plane can have very different values.", "The cut breaks 6.4 K–S (2.90 to 3.28 Å) and 6.4 Mo–S (2.60 Å) bonds per nm², for the two new faces together.", "The slab is bare and stoichiometric. A learned potential (PET-OMat) chose its cut and starting positions, from which r²SCAN relaxed it. A reconstruction may have been missed, and no other thickness was tried."], "caution": "The crystal's structure or ground state is in some doubt; see the notes after the results.", "values": {"surface_energy_J_per_m2": 0.44, "work_function_eV": 5.14, "tensile_surface_stress_averaged_over_directions_N_per_m": 0.2, "outer_atoms_move_out_from_slab_middle_A": {"S": {"least": -0.09, "greatest": 0.06}}}, "structure": {"cell": {"a": 9.356, "c": 11.699}, "sites": [["K", "3a", 0, 0, 0], ["Mo", "18f", 0.009, 0.1679, 0.4042], ["S", "6c", 0, 0, 0.2478], ["S", "18f", 0.0203, 0.3141, 0.5832]], "relaxed_in": "r²SCAN", "starting_structure": "a calculated one from the Materials Project", "slab": {"atoms": 45, "thickness_A": 14.2, "surface_cell": {"a": 6.66, "b": 9.36, "gamma": 90.0}}}, "ground_state": {"method": "r²SCAN", "program": "dft", "energy_above_hull_meV_per_atom": 29, "magnetic_order": "ferromagnetic", "kind_of_order_is_decided_in_this_method": false}, "notes_on_the_results": {"notes": ["The remaining notes are on the crystal's structure and ground state.", "The magnetic order is undecided, since a rougher run with opposed spins, which are slight within the atomic spheres, ended near or below parallel spins and wasn't followed up. DFT often gives a metal weak moments that the real one lacks, so this one's may not be real."]}, "run_times": {"this_property": ["The learned potential PET-OMat, first guess at the structure, which DFT may not use (15 atoms): 8 s on 4 vCPUs (AMD EPYC).", "The learned potential PET-OMat, screening and relaxations of candidate slabs, 4 runs: from 83 s (at most 96 atoms, 1 face) to 5.5 min (at most 96 atoms, 15 faces) on 16 vCPUs (AMD EPYC), summing to 12 min.", "r²SCAN relaxation in a fixed cell, 4 runs (spin-polarised, cell with vacuum): from 2.3 min (30 atoms, 36 k-points, 6 steps) to 7.7 min (45 atoms, 24 k-points, 15 steps) on 16 vCPUs (AMD EPYC), summing to 19 min.", "r²SCAN single point, 8 runs (spin-polarised): from 75 s (15 atoms, 756 k-points) to 3.8 min (60 atoms, 36 k-points, cell with vacuum) on 16 vCPUs (AMD EPYC), summing to 20 min.", "Together these used 13 vCPU-hours.", "These runs were for 4 cuts of its faces together."]}}